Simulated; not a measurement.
{"material": "amorphous SiO₂/largely crystalline HfO₂ with an oxide layer of 50% C and 50% Ca", "family": "dipole layers between amorphous silica and largely crystalline hafnia", "design": {"dopant": "C", "codopant": "Ca", "share": 50}, "added_cations_1e14_per_cm2": {"C": 3.63, "Ca": 3.63}, "method": "Learned potentials made this structure. NEP89 quenched the two films, and PET-MAD relaxed them, and then, with every mass set to 25 u, melted the middle of the stack at 5000 K, held it at 3200 K for 4.5 ps, cooled it to 1400 K in 9 ps and then to 100 K, and relaxed it. r²SCAN at 500 eV (PAW, Γ point, dipole correction) then relaxed it for up to 12 steps, towards 0.12 eV/Å. Atoms tagged 0 stayed where the potentials put them, and those tagged 2 moved as one body. The undoped stacks' and crystalline oxides' values were calculated beforehand in the DFT code, with the same PAW files. A threshold shift is the vacuum step of a blank, which is the same stack with a layer of HfO₂, less this stack's. In trials with C alone, no chain of bonds joined the silica to the hafnia in 12 of 16 cells. The shift of such a cell is that of two separate faces with the oxide between them, and not of a bonded gate stack. About half of the carbon was free CO₂.", "check_against_measurements": "This method missed its check: for six elements, differences between mean shifts were 0.32 V off, where 0.25 was allowed and predicting no change gives 0.44. That supports a large change's direction, and not its size. The other quantities are unchecked. No measured shift was compared for C. No measured shift was compared for Ca.", "limits": "There is no silicon channel, gate metal or fixed charge, and the layer was put at the interface by hand. The potentials have no explicit long-range electrostatics. PET-MAD's energies favour large dipoles more than r²SCAN's do, so it probably exaggerates differences between layers. The slab's free faces can set its gap. The melt's height is fixed by an assumed volume for each oxide, which the added thickness mostly repeats.", "note": "This is one small glass. Its step scatters from glass to glass by 0.6 to 1.2 V, depending on the layer, so only the mean of many is a prediction. A state's shares are as the DFT code divides it among the atoms, and another division would give other shares.", "zero_of_the_shifts": "The blank only adds HfO₂ to HfO₂, which should shift nothing, yet its vacuum step lies 0.26 ± 0.05 V from that of the stack with no layer, for an unknown cause. So the zero of these shifts is unsure by about that much, and those from the blank were mostly more negative than the measured ones.", "threshold_shift_of_all_cells_V": {"mean": -0.777, "standard_error": 0.092, "cells": 124, "mean_from_the_stack_with_no_layer": -0.517}, "r2SCAN": {"vacuum_step_hafnia_less_silica_eV": -2.396, "slab_gap_eV": 2.916, "highest_filled_state_shares": {"O": 0.94, "Si": 0.04, "Hf": 0.0, "C": 0.0, "Ca": 0.02}, "lowest_empty_state_shares": {"O": 0.39, "Si": 0.0, "Hf": 0.61, "C": 0.0, "Ca": 0.0}, "threshold_shift_V": 0.756, "largest_force_left_eV_per_angstrom": 1.954, "dopants": {"C": {"effective_coordination_number": 2.45, "oxygen_bond_angstrom": 1.227, "share_of_its_oxygens_on_Si": 0.0, "share_of_its_oxygens_on_Hf": 0.4}, "Ca": {"effective_coordination_number": 4.64, "oxygen_bond_angstrom": 2.317, "share_of_its_oxygens_on_Si": 0.36, "share_of_its_oxygens_on_Hf": 0.5}}, "Si_O_Si_bridges": 46, "oxygens_on_one_Si": 4, "O_O_bonds": 0}, "HSE06_on_that_structure": {"vacuum_step_hafnia_less_silica_eV": -2.535, "slab_gap_eV": 4.01}, "structure_from_the_learned_potentials": {"cell_angstrom": [10.5, 10.5, 29.0], "elements": "O O Si O Si O Si O O O O Si O Si O O Si O O O O O O Si O O O O Si O O O Si Si Si O O Si O O Si O Si O O Si Si O O Si O Si Si O Si Si O O O O O O O O O O O Si O O Si Si O O Hf Hf O O O Hf Hf O O O O Hf Hf O Hf O Hf Hf O O O O O O O Hf Hf O O O O O O O O O Hf Hf O O O Hf Hf O O Hf O Hf O O O O Hf O Hf Hf O Hf Hf O O O O O Hf O Hf O O O O C C O O O O O Ca O O C Ca Ca O Ca C O O O", "tags": "00001100111011010101000000110000100001011011001110101111010001100100101011122122111212212221211121221111211112211212122221222111222112221212122111111111111111111111", "positions_angstrom": [[2.664, 7.051, 7.267], [5.564, 3.476, 7.738], [6.219, 0.589, 6.768], [2.446, 10.055, 8.678], [4.263, 4.026, 11.587], [6.567, 1.966, 10.591], [6.163, 3.412, 6.237], [1.375, 8.033, 5.234], [9.711, 10.048, 12.217], [6.645, 6.596, 9.857], [10.132, 7.436, 11.995], [8.824, 4.387, 7.055], [4.919, 5.546, 11.679], [6.218, 1.814, 12.197], [7.292, 1.156, 7.88], [0.994, 5.639, 10.446], [5.41, 6.345, 5.744], [4.037, 7.024, 9.64], [6.736, 7.254, 5.435], [6.778, 9.957, 9.996], [0.376, 8.959, 7.485], [8.032, 5.595, 7.735], [9.531, 3.603, 8.296], [0.558, 3.048, 8.318], [3.46, 4.846, 8.316], [6.916, 9.828, 6.033], [5.014, 2.913, 12.531], [7.34, 2.052, 13.333], [0.179, 8.973, 5.887], [4.008, 6.889, 5.05], [3.392, 2.081, 8.338], [5.607, 4.732, 5.42], [1.129, 4.188, 11.218], [7.649, 8.38, 6.226], [3.836, 6.4, 8.194], [9.908, 4.815, 5.915], [5.872, 1.86, 5.771], [9.156, 8.617, 12.677], [5.21, 6.528, 7.342], [1.113, 8.024, 9.799], [10.074, 0.68, 11.08], [7.77, 8.082, 7.836], [5.254, 6.81, 10.695], [9.235, 6.881, 9.65], [9.162, 8.438, 5.588], [3.307, 0.58, 7.716], [7.876, 6.792, 8.808], [0.407, 10.431, 9.931], [2.093, 8.072, 14.092], [0.934, 4.253, 5.809], [2.668, 4.068, 11.825], [4.21, 3.451, 8.602], [7.353, 0.948, 9.564], [5.804, 0.201, 12.325], [1.028, 9.369, 8.93], [6.373, 9.414, 11.494], [0.987, 2.714, 5.188], [4.59, 3.495, 10.127], [1.383, 4.032, 7.339], [1.86, 5.415, 5.176], [4.829, 0.07, 7.464], [1.062, 3.189, 9.858], [8.84, 1.131, 10.105], [2.594, 0.757, 6.261], [7.766, 3.491, 6.256], [9.695, 4.054, 17.571], [0.278, 0.039, 5.38], [2.464, 6.873, 5.646], [5.261, 8.23, 11.474], [0.528, 1.597, 7.569], [0.114, 6.968, 10.482], [1.073, 1.298, 6.04], [4.577, 5.104, 18.344], [0.006, 6.924, 16.56], [8.85, 4.92, 19.834], [2.475, 8.626, 23.529], [1.005, 8.629, 22.136], [2.06, 8.758, 18.17], [8.976, 8.637, 21.929], [2.477, 1.624, 23.529], [8.792, 8.742, 19.823], [10.116, 10.39, 20.339], [7.178, 5.355, 18.909], [1.33, 10.377, 23.95], [10.184, 1.52, 18.363], [2.476, 5.122, 23.527], [10.393, 3.375, 22.414], [1.583, 5.167, 18.434], [7.73, 5.127, 23.513], [3.774, 6.874, 23.899], [5.139, 6.876, 22.424], [3.591, 1.586, 19.811], [3.773, 10.375, 23.904], [6.417, 3.999, 16.583], [2.589, 5.243, 15.05], [2.17, 1.506, 18.256], [8.976, 1.626, 21.931], [10.354, 4.308, 15.421], [1.008, 5.124, 22.131], [5.137, 10.376, 22.426], [3.261, 5.198, 19.843], [9.079, 2.612, 15.931], [4.87, 10.386, 20.259], [2.325, 6.994, 19.99], [3.722, 8.63, 21.943], [0.181, 4.479, 12.501], [9.848, 6.796, 19.961], [4.893, 3.322, 20.298], [7.348, 1.836, 18.205], [6.252, 8.627, 22.13], [5.14, 3.375, 22.423], [1.002, 3.178, 18.536], [7.639, 3.315, 20.173], [6.254, 1.624, 22.137], [10.203, 3.405, 20.178], [10.395, 6.876, 22.412], [3.505, 8.671, 19.802], [9.027, 6.879, 23.882], [6.583, 10.374, 23.948], [7.729, 8.627, 23.515], [8.98, 5.128, 21.928], [5.806, 6.829, 18.387], [1.329, 3.376, 23.95], [9.025, 10.379, 23.892], [3.726, 1.623, 21.943], [2.344, 10.37, 20.19], [0.955, 10.414, 18.75], [6.953, 10.14, 16.611], [7.731, 1.625, 23.519], [10.391, 10.379, 22.416], [3.774, 3.372, 23.899], [6.15, 10.445, 18.347], [8.706, 1.611, 19.735], [6.254, 5.127, 22.129], [6.584, 3.38, 23.944], [1.332, 6.873, 23.945], [4.895, 6.912, 20.265], [9.024, 3.378, 23.885], [0.804, 7.125, 18.267], [3.726, 5.122, 21.943], [6.13, 3.456, 18.678], [1.008, 1.627, 22.134], [6.585, 6.878, 23.943], [7.427, 8.023, 18.609], [7.595, 10.385, 19.827], [2.635, 9.101, 14.167], [6.862, 5.104, 15.988], [7.639, 5.051, 15.038], [10.0, 8.935, 18.255], [4.911, 1.646, 18.25], [9.245, 8.247, 14.232], [2.379, 3.324, 20.018], [7.057, 1.751, 15.651], [7.617, 8.616, 12.168], [4.854, 8.673, 18.239], [2.431, 4.315, 15.712], [8.442, 8.242, 16.307], [9.478, 2.909, 13.436], [2.303, 3.372, 16.382], [0.086, 6.309, 14.232], [9.678, 3.673, 16.275], [0.16, 1.862, 11.939], [3.173, 10.118, 14.26], [6.461, 6.281, 16.466]]}, "structure_after_r2SCAN": {"cell_angstrom": [10.5, 10.5, 29.0], "elements": "O O Si O Si O Si O O O O Si O Si O O Si O O O O O O Si O O O O Si O O O Si Si Si O O Si O O Si O Si O O Si Si O O Si O Si Si O Si Si O O O O O O O O O O O Si O O Si Si O O Hf Hf O O O Hf Hf O O O O Hf Hf O Hf O Hf Hf O O O O O O O Hf Hf O O O O O O O O O Hf Hf O O O Hf Hf O O Hf O Hf O O O O Hf O Hf Hf O Hf Hf O O O O O Hf O Hf O O O O C C O O O O O Ca O O C Ca Ca O Ca C O O O", "tags": "00001100111011010101000000110000100001011011001110101111010001100100101011122122111212212221211121221111211112211212122221222111222112221212122111111111111111111111", "positions_angstrom": [[2.664, 7.051, 7.267], [5.564, 3.476, 7.738], [6.219, 0.589, 6.768], [2.446, 10.055, 8.678], [4.284, 4.078, 11.584], [6.327, 1.853, 10.388], [6.163, 3.412, 6.237], [1.375, 8.033, 5.234], [9.664, 9.925, 11.916], [6.713, 6.604, 9.889], [10.027, 7.299, 11.891], [8.824, 4.387, 7.055], [4.976, 5.572, 11.704], [6.146, 1.799, 12.01], [7.292, 1.156, 7.88], [1.092, 5.691, 10.372], [5.41, 6.345, 5.744], [4.075, 7.012, 9.645], [6.736, 7.254, 5.435], [6.99, 9.902, 10.082], [0.376, 8.959, 7.485], [8.032, 5.595, 7.735], [9.531, 3.603, 8.296], [0.558, 3.048, 8.318], [3.46, 4.846, 8.316], [6.916, 9.828, 6.033], [4.999, 2.901, 12.481], [7.391, 2.039, 12.98], [0.179, 8.973, 5.887], [4.008, 6.889, 5.05], [3.392, 2.081, 8.338], [5.607, 4.732, 5.42], [1.206, 4.236, 11.122], [7.649, 8.38, 6.226], [3.836, 6.4, 8.194], [9.908, 4.815, 5.915], [5.872, 1.86, 5.771], [9.204, 8.572, 12.587], [5.21, 6.528, 7.342], [1.111, 8.139, 9.886], [10.067, 0.669, 10.952], [7.77, 8.082, 7.836], [5.302, 6.818, 10.688], [9.317, 6.864, 9.518], [9.162, 8.438, 5.588], [3.307, 0.58, 7.716], [7.896, 6.792, 8.785], [0.187, 10.514, 9.639], [2.009, 7.649, 13.635], [0.934, 4.253, 5.809], [2.692, 4.135, 11.827], [4.21, 3.451, 8.602], [7.372, 0.925, 9.542], [5.777, 0.194, 12.312], [1.014, 9.401, 8.892], [6.433, 9.397, 11.539], [0.987, 2.714, 5.188], [4.587, 3.57, 10.122], [1.383, 4.032, 7.339], [1.86, 5.415, 5.176], [4.829, 0.07, 7.464], [1.1, 3.188, 9.84], [8.755, 1.361, 10.237], [2.594, 0.757, 6.261], [7.766, 3.491, 6.256], [9.431, 3.645, 17.207], [0.278, 0.039, 5.38], [2.464, 6.873, 5.646], [5.309, 8.242, 11.456], [0.528, 1.597, 7.569], [0.142, 6.971, 10.396], [1.073, 1.298, 6.04], [4.578, 4.742, 17.621], [-0.185, 6.327, 16.083], [8.826, 4.524, 19.117], [2.462, 8.237, 22.814], [0.992, 8.24, 21.42], [2.023, 8.343, 17.454], [8.963, 8.248, 21.213], [2.464, 1.235, 22.813], [8.802, 8.384, 19.134], [10.146, 10.016, 19.61], [7.119, 5.024, 18.302], [1.317, 9.988, 23.234], [10.16, 1.146, 17.624], [2.463, 4.733, 22.811], [10.38, 2.986, 21.698], [1.635, 4.786, 17.713], [7.717, 4.738, 22.798], [3.761, 6.486, 23.184], [5.126, 6.487, 21.708], [3.556, 1.225, 19.065], [3.76, 9.986, 23.189], [6.595, 3.735, 15.903], [3.258, 5.313, 14.902], [2.143, 1.188, 17.48], [8.963, 1.237, 21.216], [10.848, 3.434, 15.485], [0.995, 4.736, 21.415], [5.124, 9.987, 21.71], [3.271, 4.803, 19.137], [8.894, 2.316, 15.431], [4.843, 9.996, 19.556], [2.304, 6.597, 19.33], [3.709, 8.241, 21.228], [0.163, 4.411, 12.336], [9.836, 6.414, 19.283], [4.866, 2.974, 19.578], [7.314, 1.442, 17.529], [6.238, 8.238, 21.414], [5.127, 2.986, 21.707], [0.984, 2.851, 17.805], [7.612, 2.934, 19.478], [6.241, 1.235, 21.421], [10.209, 2.992, 19.517], [10.382, 6.488, 21.696], [3.459, 8.283, 19.084], [9.014, 6.49, 23.166], [6.57, 9.985, 23.232], [7.716, 8.239, 22.799], [8.966, 4.739, 21.213], [5.771, 6.464, 17.684], [1.316, 2.987, 23.234], [9.012, 9.99, 23.176], [3.713, 1.234, 21.227], [2.33, 10.014, 19.407], [0.94, 10.05, 17.965], [6.875, 9.711, 15.991], [7.718, 1.236, 22.804], [10.378, 9.99, 21.701], [3.761, 2.983, 23.183], [6.131, 10.044, 17.724], [8.716, 1.251, 19.02], [6.241, 4.738, 21.413], [6.571, 2.991, 23.229], [1.319, 6.485, 23.229], [4.861, 6.52, 19.556], [9.011, 2.989, 23.169], [0.781, 6.712, 17.648], [3.712, 4.733, 21.227], [6.135, 3.097, 17.986], [0.994, 1.238, 21.419], [6.572, 6.489, 23.227], [7.347, 7.692, 18.023], [7.614, 10.029, 19.164], [2.354, 8.731, 13.912], [7.12, 4.832, 15.405], [8.053, 4.844, 14.602], [9.97, 8.554, 17.546], [4.901, 1.272, 17.556], [9.564, 8.303, 14.109], [2.358, 2.939, 19.296], [6.946, 1.305, 15.062], [7.587, 8.621, 12.391], [4.796, 8.279, 17.536], [3.354, 4.222, 15.305], [8.333, 7.839, 15.785], [9.514, 2.77, 13.165], [3.428, 3.126, 15.686], [0.073, 6.052, 13.879], [9.678, 3.132, 15.98], [0.338, 1.649, 11.902], [2.705, 9.793, 14.196], [6.607, 5.987, 15.807]]}, "run_times": ["melt and quench of 2 cells with the learned potential PET-MAD, 64 runs (164 atoms): 2,156 to 4,932 s each on 4 vCPUs (AMD EPYC, Intel Xeon).", "r²SCAN relaxation, 125 runs (164 atoms): 141 to 1,114 s each on 16 vCPUs (AMD EPYC, Intel Xeon).", "HSE06 single point, 4 runs (164 atoms): 451 to 696 s each on 16 vCPUs (AMD EPYC)."]}